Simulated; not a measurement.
{"material": "amorphous SiO₂/largely crystalline HfO₂ with an oxide layer of 75% Tb and 25% Sc", "family": "dipole layers between amorphous silica and largely crystalline hafnia", "design": {"dopant": "Sc", "codopant": "Tb", "share": 75}, "added_cations_1e14_per_cm2": {"Sc": 1.81, "Tb": 5.44}, "method": "Learned potentials made this structure. NEP89 quenched the two films, and PET-MAD relaxed them, and then, with every mass set to 25 u, melted the middle of the stack at 5000 K, held it at 3200 K for 4.5 ps, cooled it to 1400 K in 9 ps and then to 100 K, and relaxed it. r²SCAN in our DFT code at 500 eV (PAW, Γ point, dipole correction) then relaxed it for up to 12 steps, towards 0.12 eV/Å. Atoms tagged 0 stayed where the potentials put them, and those tagged 2 moved as one body. The undoped stacks' and crystalline oxides' values were calculated beforehand in our DFT code, with the same PAW files. A threshold shift is the vacuum step of a blank, which is the same stack with a layer of HfO₂, less this stack's. The learned potential is poor for open 4f shells, so it melted Y in place of Tb, and only the DFT relaxation tells the two apart. There Tb is trivalent, with its 4f electrons held in the core, so their levels are left out of the gap.", "check_against_measurements": "This method missed its check: for six elements, differences between mean shifts were 0.32 V off, where 0.25 was allowed and predicting no change gives 0.44. That supports a large change's direction, and not its size. The other quantities are unchecked. Measured with Sc alone, in other stacks: −0.05 V for a whole film of its oxide, with fixed charge taken out (Adachi et al., ECS Transactions 11(4), 157, 2007). No measured shift was compared for Tb.", "limits": "There is no silicon channel, gate metal or fixed charge, and the layer was put at the interface by hand. The potentials have no explicit long-range electrostatics. PET-MAD's energies favour large dipoles more than r²SCAN's do, so it probably exaggerates differences between layers. The slab's free faces can set its gap. The melt's height is fixed by an assumed volume for each oxide, which the added thickness mostly repeats.", "note": "This is one small glass. Its step scatters from glass to glass by 0.6 to 1.2 V, depending on the layer, so only the mean of many is a prediction. A state's shares are as our DFT code divides it among the atoms, and another division would give other shares.", "caution": "Some of these results are doubtful; see the notes after them.", "zero_of_the_shifts": "The blank only adds HfO₂ to HfO₂, which should shift nothing, yet its vacuum step lies 0.26 ± 0.05 V from that of the stack with no layer, for an unknown cause. So the zero of these shifts is unsure by about that much, and those from the blank were mostly more negative than the measured ones. This layer's mean shift is negative from the blank and positive from the stack with no layer, so the calculation doesn't show which way it moves a threshold.", "threshold_shift_of_all_cells_V": {"mean": -0.254, "standard_error": 0.078, "cells": 127, "mean_from_the_stack_with_no_layer": 0.014}, "r2SCAN": {"vacuum_step_hafnia_less_silica_eV": -0.471, "slab_gap_eV": 4.32, "highest_filled_state_shares": {"O": 0.95, "Si": 0.0, "Hf": 0.04, "Sc": 0.0, "Tb": 0.0}, "lowest_empty_state_shares": {"O": 0.62, "Si": 0.17, "Hf": 0.12, "Sc": 0.02, "Tb": 0.07}, "threshold_shift_V": -1.137, "largest_force_left_eV_per_angstrom": 0.108, "dopants": {"Sc": {"effective_coordination_number": 4.65, "oxygen_bond_angstrom": 2.061, "share_of_its_oxygens_on_Si": 0.22, "share_of_its_oxygens_on_Hf": 0.56}, "Tb": {"effective_coordination_number": 5.05, "oxygen_bond_angstrom": 2.298, "share_of_its_oxygens_on_Si": 0.43, "share_of_its_oxygens_on_Hf": 0.48}}, "Si_O_Si_bridges": 43, "oxygens_on_one_Si": 10, "O_O_bonds": 0}, "structure_from_the_learned_potentials": {"cell_angstrom": [10.5, 10.5, 29.0], "elements": "O O O Si O Si O Si O O O Si Si O Si O Si O O Si O O O Si Si O O O Si Si O Si O Si O Si O Si O Si O O Si O Si O O O O Si O O O O O O O O O O Si O Si O Si O O O O O Si O Hf Hf O Hf O O O O O O Hf O Hf Hf O Hf O Hf O O O O O Hf Hf Hf O O Hf O Hf O O O O Hf Hf O O O Hf O O O Hf O O Hf O O O Hf O O O O O O Hf O Hf O O O Hf O O Hf O O Hf O Sc O O O O Sc O O O O Tb Tb Tb O O O Tb O Tb Tb", "tags": "11101001101000111110100100000011100101010110010010110101001111001000111022211212212212111122111211121212112121212212112221222121211121221212122111111111111111111111", "positions_angstrom": [[0.714, 4.5, 11.509], [4.645, 9.847, 16.606], [4.23, 0.778, 9.794], [3.048, 6.274, 8.478], [5.682, 5.711, 9.782], [3.704, 4.766, 6.013], [3.866, 1.414, 7.523], [3.486, 0.78, 12.961], [8.66, 8.29, 11.576], [5.513, 8.206, 5.398], [4.746, 4.427, 13.291], [8.765, 9.824, 6.331], [5.03, 0.634, 8.34], [2.208, 0.648, 5.574], [2.446, 8.543, 11.769], [3.393, 9.695, 12.499], [5.669, 7.196, 9.068], [7.282, 0.031, 11.485], [8.601, 1.533, 9.794], [8.962, 6.721, 6.522], [2.262, 5.604, 9.752], [8.94, 5.704, 7.802], [10.147, 10.12, 5.486], [5.56, 3.115, 12.866], [7.987, 1.631, 8.317], [7.657, 6.452, 5.551], [0.04, 3.918, 8.959], [5.44, 9.821, 7.448], [5.764, 9.775, 5.841], [8.961, 4.293, 8.598], [2.944, 7.126, 12.365], [7.116, 8.884, 11.482], [2.43, 3.075, 9.794], [3.611, 1.467, 5.923], [2.461, 5.691, 5.41], [7.186, 3.978, 15.21], [8.666, 0.412, 7.52], [8.577, 1.116, 11.358], [1.766, 6.825, 7.657], [1.263, 9.676, 9.21], [6.324, 6.992, 7.595], [8.067, 4.455, 9.961], [2.785, 1.548, 10.199], [6.371, 1.542, 8.39], [6.106, 6.777, 5.99], [6.315, 2.415, 18.357], [8.414, 3.063, 7.668], [5.112, 5.533, 5.587], [0.837, 8.602, 12.217], [1.471, 6.856, 6.048], [6.359, 8.272, 10.109], [10.363, 9.08, 9.767], [4.819, 0.511, 5.246], [1.541, 0.703, 9.63], [8.879, 8.308, 6.927], [5.998, 3.375, 11.269], [3.632, 4.993, 7.633], [3.628, 3.132, 5.6], [7.114, 5.639, 11.994], [9.83, 0.162, 11.781], [10.043, 9.125, 11.363], [6.348, 8.463, 12.853], [1.202, 9.896, 5.993], [1.726, 8.403, 5.513], [6.63, 4.782, 10.712], [1.096, 9.805, 7.597], [4.09, 7.516, 8.676], [7.354, 10.024, 5.514], [8.743, 2.447, 12.2], [2.682, 1.596, 11.825], [1.318, 4.262, 9.992], [10.402, 6.494, 5.78], [4.119, 9.391, 23.32], [9.376, 9.386, 23.332], [5.266, 0.638, 23.754], [2.97, 9.483, 19.659], [1.703, 4.066, 20.056], [0.34, 2.386, 21.935], [1.827, 9.314, 18.021], [5.591, 5.89, 21.935], [5.262, 4.141, 23.749], [7.206, 0.657, 16.422], [4.115, 5.888, 23.319], [8.122, 2.386, 21.749], [5.767, 0.426, 17.948], [1.457, 0.638, 22.217], [4.288, 0.504, 19.366], [0.421, 7.83, 18.344], [3.459, 7.553, 15.954], [8.049, 5.949, 19.489], [0.342, 9.388, 21.937], [8.117, 5.89, 21.748], [1.771, 0.713, 20.106], [9.19, 4.195, 19.377], [4.144, 4.103, 19.67], [1.452, 7.637, 22.213], [5.475, 4.301, 18.165], [2.854, 2.416, 19.561], [6.919, 7.571, 20.213], [2.826, 0.643, 23.693], [9.267, 0.334, 16.656], [0.019, 7.632, 23.747], [2.888, 5.821, 19.555], [5.261, 7.638, 23.75], [4.054, 7.792, 19.117], [3.937, 5.638, 17.611], [8.08, 0.638, 23.71], [5.071, 7.557, 17.315], [4.116, 2.388, 23.322], [3.225, 2.393, 17.592], [2.865, 5.884, 21.73], [9.455, 9.519, 18.13], [1.453, 4.136, 22.215], [2.871, 9.399, 21.732], [7.591, 5.444, 14.54], [5.597, 9.391, 21.94], [7.932, 2.505, 19.59], [6.467, 6.063, 18.139], [2.822, 4.139, 23.688], [9.374, 2.384, 23.332], [0.337, 5.885, 21.932], [9.378, 7.518, 19.659], [8.076, 7.639, 23.705], [6.707, 4.139, 22.231], [0.019, 4.135, 23.749], [9.178, 1.989, 18.053], [2.869, 2.386, 21.731], [9.144, 6.003, 17.424], [2.823, 7.64, 23.682], [7.244, 0.55, 19.94], [8.014, 9.126, 19.612], [0.614, 0.812, 16.051], [9.371, 5.884, 23.331], [6.557, 9.07, 18.176], [8.076, 4.137, 23.705], [8.126, 9.396, 21.749], [9.716, 4.003, 17.418], [0.023, 0.635, 23.752], [1.65, 7.729, 20.118], [6.711, 0.639, 22.234], [0.687, 7.654, 16.226], [5.596, 2.388, 21.941], [6.706, 7.639, 22.232], [1.443, 6.106, 18.224], [1.636, 5.64, 13.026], [10.278, 5.962, 13.741], [8.596, 3.486, 15.838], [2.901, 0.807, 14.465], [6.219, 7.596, 15.551], [2.208, 5.963, 16.312], [2.37, 8.831, 10.136], [0.984, 4.044, 16.738], [6.813, 4.236, 20.049], [8.713, 9.265, 15.314], [9.159, 7.05, 15.385], [5.687, 6.393, 13.656], [2.353, 9.496, 15.934], [4.941, 1.575, 13.029], [2.314, 4.792, 14.652], [6.867, 3.061, 13.879], [6.583, 9.621, 14.954], [5.916, 4.074, 16.173], [8.995, 4.522, 12.618], [2.148, 2.551, 15.763]]}, "structure_after_r2SCAN": {"cell_angstrom": [10.5, 10.5, 29.0], "elements": "O O O Si O Si O Si O O O Si Si O Si O Si O O Si O O O Si Si O O O Si Si O Si O Si O Si O Si O Si O O Si O Si O O O O Si O O O O O O O O O O Si O Si O Si O O O O O Si O Hf Hf O Hf O O O O O O Hf O Hf Hf O Hf O Hf O O O O O Hf Hf Hf O O Hf O Hf O O O O Hf Hf O O O Hf O O O Hf O O Hf O O O Hf O O O O O O Hf O Hf O O O Hf O O Hf O O Hf O Sc O O O O Sc O O O O Tb Tb Tb O O O Tb O Tb Tb", "tags": "11101001101000111110100100000011100101010110010010110101001111001000111022211212212212111122111211121212112121212212112221222121211121221212122111111111111111111111", "positions_angstrom": [[0.694, 4.42, 11.442], [4.329, 9.904, 16.236], [4.196, 0.744, 9.769], [3.048, 6.274, 8.478], [5.605, 5.649, 9.645], [3.704, 4.766, 6.013], [3.866, 1.414, 7.523], [3.419, 0.799, 12.829], [8.649, 8.18, 11.536], [5.513, 8.206, 5.398], [4.478, 4.308, 12.94], [8.765, 9.824, 6.331], [5.03, 0.634, 8.34], [2.208, 0.648, 5.574], [2.482, 8.496, 11.677], [3.312, 9.698, 12.44], [5.654, 7.167, 9.036], [7.324, -0.06, 11.409], [8.625, 1.512, 9.789], [8.962, 6.721, 6.522], [2.252, 5.604, 9.751], [8.94, 5.704, 7.802], [10.147, 10.12, 5.486], [5.418, 3.07, 12.609], [7.987, 1.631, 8.317], [7.657, 6.452, 5.551], [0.04, 3.918, 8.959], [5.44, 9.821, 7.448], [5.764, 9.775, 5.841], [8.961, 4.293, 8.598], [3.08, 7.105, 12.225], [7.117, 8.806, 11.386], [2.439, 3.069, 9.653], [3.611, 1.467, 5.923], [2.461, 5.691, 5.41], [6.915, 4.075, 14.957], [8.666, 0.412, 7.52], [8.621, 1.019, 11.339], [1.766, 6.825, 7.657], [1.241, 9.66, 9.192], [6.324, 6.992, 7.595], [8.046, 4.444, 9.944], [2.755, 1.551, 10.102], [6.371, 1.542, 8.39], [6.106, 6.777, 5.99], [5.987, 2.511, 17.924], [8.414, 3.063, 7.668], [5.112, 5.533, 5.587], [0.854, 8.392, 12.13], [1.471, 6.856, 6.048], [6.403, 8.241, 9.996], [10.364, 8.99, 9.723], [4.819, 0.511, 5.246], [1.488, 0.69, 9.612], [8.879, 8.308, 6.927], [5.933, 3.277, 11.032], [3.632, 4.993, 7.633], [3.628, 3.132, 5.6], [6.905, 5.595, 11.872], [9.873, 0.032, 11.74], [10.041, 8.994, 11.317], [6.214, 8.394, 12.645], [1.202, 9.896, 5.993], [1.726, 8.403, 5.513], [6.537, 4.726, 10.583], [1.096, 9.805, 7.597], [4.09, 7.516, 8.676], [7.354, 10.024, 5.514], [8.764, 2.293, 12.253], [2.634, 1.642, 11.716], [1.327, 4.234, 9.951], [10.402, 6.494, 5.78], [3.727, 9.497, 22.876], [8.984, 9.492, 22.888], [4.874, 0.744, 23.31], [2.621, 9.609, 19.236], [1.305, 4.152, 19.591], [-0.053, 2.492, 21.492], [1.489, 9.443, 17.604], [5.199, 5.996, 21.491], [4.87, 4.246, 23.305], [6.901, 0.777, 16.069], [3.723, 5.993, 22.876], [7.73, 2.492, 21.305], [5.447, 0.526, 17.558], [1.065, 0.744, 21.774], [3.926, 0.632, 18.939], [0.065, 7.969, 17.953], [3.159, 7.603, 15.538], [7.658, 6.048, 19.051], [-0.05, 9.494, 21.493], [7.725, 5.995, 21.305], [1.4, 0.838, 19.657], [8.822, 4.311, 19.028], [3.777, 4.229, 19.37], [1.06, 7.742, 21.77], [5.039, 4.33, 17.788], [2.507, 2.54, 19.161], [6.548, 7.679, 19.768], [2.434, 0.748, 23.249], [8.983, 0.491, 16.253], [-0.373, 7.738, 23.303], [2.507, 5.928, 19.146], [4.869, 7.744, 23.307], [3.689, 7.914, 18.719], [3.531, 5.724, 17.257], [7.688, 0.744, 23.267], [4.744, 7.642, 16.948], [3.724, 2.493, 22.878], [3.102, 2.688, 17.22], [2.472, 5.99, 21.287], [9.137, 9.664, 17.73], [1.061, 4.242, 21.771], [2.478, 9.505, 21.288], [7.335, 5.531, 14.324], [5.205, 9.497, 21.497], [7.581, 2.607, 19.168], [6.053, 6.113, 17.736], [2.43, 4.245, 23.244], [8.982, 2.489, 22.888], [-0.055, 5.991, 21.488], [9.004, 7.621, 19.226], [7.684, 7.744, 23.262], [6.315, 4.244, 21.787], [-0.374, 4.241, 23.306], [8.904, 2.102, 17.706], [2.477, 2.492, 21.287], [8.786, 6.085, 17.046], [2.43, 7.746, 23.239], [6.86, 0.645, 19.483], [7.666, 9.226, 19.179], [0.339, 0.975, 15.669], [8.979, 5.99, 22.887], [6.236, 9.149, 17.738], [7.684, 4.243, 23.261], [7.734, 9.502, 21.306], [9.458, 4.122, 17.116], [-0.369, 0.741, 23.308], [1.273, 7.865, 19.686], [6.319, 0.745, 21.791], [0.373, 7.763, 15.851], [5.204, 2.494, 21.498], [6.314, 7.745, 21.788], [1.033, 6.206, 17.85], [1.433, 5.754, 12.786], [10.064, 5.979, 13.522], [8.325, 3.556, 15.555], [2.771, 0.898, 14.281], [5.919, 7.654, 15.236], [1.854, 6.072, 15.977], [2.379, 8.828, 10.071], [0.702, 4.151, 16.369], [6.43, 4.324, 19.611], [8.419, 9.409, 14.945], [8.816, 7.167, 15.028], [5.287, 6.395, 13.408], [2.043, 9.558, 15.536], [4.922, 1.482, 12.856], [2.126, 4.878, 14.344], [6.735, 3.167, 13.589], [6.267, 9.708, 14.625], [5.56, 4.167, 15.779], [8.762, 4.438, 12.595], [1.942, 2.713, 15.387]]}, "notes_on_the_results": {"known_limit": "Where our DFT code holds a lanthanide's 4f shell in the core, it uses pslibrary's PAW files with an added f projector. That projector was set by agreement with VASP, so a repeat in VASP isn't wholly independent. "}, "run_times": ["melt and quench of 2 cells with the learned potential PET-MAD, 64 runs (164 atoms): 1,965 to 4,419 s each on 4 vCPUs (AMD EPYC, Intel Xeon).", "r²SCAN relaxation in our DFT code, 128 runs (164 atoms): 109 to 863 s each on 16 vCPUs (AMD EPYC, Intel Xeon).", "HSE06 single point in our DFT code, 4 runs (164 atoms): 542 to 845 s each on 16 vCPUs (AMD EPYC, Intel Xeon)."]}